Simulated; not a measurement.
{"formula": "RbSb", "space_group": "P2_12_12_1", "property": "relaxed structure and ground state", "method": {"name": "vdW-DF2", "program": "VASP 6.6.1", "in_general": "The crystal is relaxed with density functional theory in VASP, a plane-wave PAW code, using vdW-DF2, a nonlocal van der Waals functional, with spin. DFT starts from a learned potential's guess (PET-MAD or PET-OMat) where that lies near the starting structure, and from the starting structure too where the guess goes far. A few collinear magnetic orders are tried wherever a moment survives, and the relaxation keeps the starting symmetry unless such an order lowers it. All this is at 0 K, for perfectly ordered crystals, without zero-point energy, spin–orbit coupling or a Hubbard U. VASP gives the energies, forces and stresses, and our own optimiser moves the atoms and the cell, with the stress corrected for the finite cutoff."}, "values": {"volume_Å3_per_atom": 46.42, "density_g_per_cm3": 3.71, "formation_energy_eV_per_atom": -0.524, "band_gap_eV": 0.45, "least_direct_gap_eV": 0.45, "magnetic_order": "none"}, "structure": {"cell": {"a": 7.446, "b": 7.582, "c": 13.156}, "sites": [["Rb", "4a", 0.0967, 0.1012, 0.4192], ["Rb", "4a", 0.1699, 0.3404, 0.7881], ["Sb", "4a", 0.0951, 0.5497, 0.5352], ["Sb", "4a", 0.1709, 0.1696, 0.1228]], "relaxed_in": "vdW-DF2", "starting_structure": "a measured one from the Crystallography Open Database", "before_relaxation": {"space_group": "P2_12_12_1", "cell": {"a": 7.197, "b": 7.315, "c": 12.815}, "sites": [["Rb", "4a", 0.0926, 0.1028, 0.4169], ["Rb", "4a", 0.1744, 0.3443, 0.7866], ["Sb", "4a", 0.0897, 0.5551, 0.5341], ["Sb", "4a", 0.174, 0.1701, 0.1194]]}}, "measured": ["Measured at an unlisted temperature: a = 7.197 Å, b = 7.315 Å and c = 12.815 Å (Zeitschrift für Naturforschung B 34, 1678, 1979; COD 7221396). The relaxed volume is 10.1% larger. In the measured cell, the relaxed fractional coordinates put every atom within 0.06 Å of its measured place."], "notes_on_the_results": {"notes": ["Relaxed RbSb: space group P2_12_12_1, 16 atoms in the primitive cell, 46.42 Å³ per atom, 3.71 g/cm³", "Neighbours: Rb1 has 6 Sb at 3.73 to 3.97 Å and 2 Rb at 4.15 and 4.21 Å [1 more Sb at 4.45 Å]. Rb2 has 8 Sb (5 at 3.73 to 3.91 and 3 at 4.46 to 4.59 Å) and 6 Rb at 4.15 to 4.89 Å. Sb1 has 2 Sb at 2.98 and 3.01 Å (116° apart) and 6 Rb at 3.73 to 3.95 Å [1 more Rb at 4.45 Å]. Sb2 has 2 Sb at 2.98 and 3.01 Å (109° apart) and 8 Rb (5 at 3.79 to 3.97 and 3 at 4.46 to 4.59 Å) [1 more Rb at 4.78 Å].", "Formation energy: −0.524 eV per atom, from bcc Rb (space group Im-3m) and rhombohedral Sb (space group R-3m).", "Magnetism: no moments survive from a start with parallel spins.", "Band gap (vdW-DF2): 0.45 eV, direct, at Γ."]}, "run_times": {"this_calculation": ["VASP, vdW-DF2 single point, with its SCF unconverged (16 atoms, 8 k-points, spin-polarised, light settings): 23 min on 32 vCPUs (Intel Xeon).", "VASP, check of an input that wasn't run, unfinished: 1 s on 32 vCPUs (Intel Xeon).", "VASP, vdW-DF2 single point (16 atoms, 8 k-points, spin-polarised, light settings): 15 min on 32 vCPUs (AMD EPYC).", "The learned potential PET-OMat, finite-difference Hessian to precondition DFT's relaxation, 2 runs (16 atoms): 6 to 12 s each on 4 vCPUs (AMD EPYC).", "VASP, vdW-DF2 relaxation, 2 runs (16 atoms): 19 min (18 k-points, 6 steps) and 21 min (36 k-points, 3 steps) on 32 vCPUs (AMD EPYC).", "VASP, vdW-DF2 single point with band energies (16 atoms, 36 k-points, bands at 70 k-points): 19 min on 32 vCPUs (AMD EPYC).", "Together these used 51 vCPU-hours."]}}